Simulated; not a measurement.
{"fragment": "RhCp(CO)2", "formula": "RhC7H5O2", "covered_by": "CO*, 13 in the cell, or 7.3 a nm²", "abbreviations": {"Cp": "cyclopentadienyl, C5H5"}, "face": "Rh(211)", "about": "Part of a network of reactions for the thermal atomic layer deposition of Rh on itself. The slab was cut from the crystal at rev-vdW-DF2's lattice (a = 3.811 Å), and is 8.4 Å thick, with its lowest 50% of atoms held. It has (111) terraces three atoms wide, between (100) steps. In rev-vdW-DF2's tests of this slab with Cl, CO and an adatom, a finer k-mesh than the energies' moved an energy of adsorption by up to 0.02 eV (1.3%), a wider cell (where the site was the same) by 0.006 eV (0.4%), and more held layers by 0.03 eV (1.7%), where the percentages are of those energies' mean size. The clean slab has no moment in rev-vdW-DF2, but r²SCAN+rVV10 has a magnetic state that is 2 meV an atom lower, which isn't used.", "method": "Plane-wave PAW DFT in our DFT code. rev-vdW-DF2 made the structures and vibrations, from starts that learned potentials proposed, and r²SCAN+rVV10, optB88-vdW and RPBE are single points on those structures. optB88-vdW is close kin to rev-vdW-DF2, so their agreement shows little. RPBE has no dispersion, so it binds large fragments too weakly, to the slab and to each other. A star marks what is adsorbed. Energies are electronic, with no zero-point energy unless they say so. PET-MAD ran with D3 dispersion. The slab is Rh120, with its lowest 60 atoms held, in a cell of 1.78 nm² by 25 Å, with a dipole correction. Its k-mesh is 2×2 shifted for structures and 2×2 shifted for energies, which are extrapolated from a Gaussian smearing of 0.2 eV. Each energy had a search for lower electronic states. rev-vdW-DF2's also tested for a magnet, and the other methods have spin only where it found one. In a bond or a structure the slab's atoms are marked (s) and the layer's (l), and z is from the slab's highest atom under the layer alone. Atoms count as bonded within 1.22 times the sum of their covalent radii plus 0.1 Å, and hollows of different stacking aren't told apart. Wavenumbers are with the slab held still, so by the reduced mass the stretch of a bond to one of its atoms is too low, by up to about half where that atom is much the lighter. The layer is held still too, so the stretch of a heavy atom's bond to one of its light atoms can be several times too low. The layer's copies are spectators, and whatever the equation names is added to them. Every structure has that same count, which stay whole on the slab but are arranged anew, and its energy is taken against the layer alone, as its own search arranged it, which needn't be the lowest way. What is added can squeeze the spectators into the rest of a small cell, which can cost more than on a wide face at this coverage. Only a metal atom that is added, bare or in a complex, may bond to spectators, and not if one of its ligands is their like. Any other bond to one counts as another species, and so as another step. Whether such a layer would form, or last at a process's temperature, isn't tested here.", "the_layer_alone_in_rev-vdW-DF2": {"copies_by_their_bonds": {"C to 2 Rh": 9, "C to 3 Rh": 4}}, "known_errors": ["Against 9 binding energies of H, O and small molecules on Ru, Rh and Ir, derived from measurements, the mean absolute error was 0.33 eV (29% of the mean size) in rev-vdW-DF2, 0.49 (43%) in r²SCAN+rVV10, 0.33 (29%) in optB88-vdW and 0.29 (25%) in RPBE. In rev-vdW-DF2, all of them were too strong. RPBE's error is mostly that of NH₃ and two alkanes, which it binds too weakly or not at all. In rev-vdW-DF2, 7 differences between them of over 0.2 eV (0.61 on average) were 25% off, and 100% had the right sign. So rev-vdW-DF2 missed our pass mark (0.2 eV and 25%, with differences under 50% off and 85% right in sign). Trends between faces are barely tested. No measured case had a halogen, a precursor or a large ligand, or was on Mo or a compound.", "In all 26 whole reactions that were checked against tabulated enthalpies (of metal halides, carbonyls and RuO₄), all four methods put the way from the gaseous precursor to the film too far uphill, by a mean 1.6 to 1.9 eV a molecule (47% to 57% of the mean size). Their spread doesn't show this error, and how it's shared among the steps is unknown.", "That check is of clean faces. Among spectators only two values were checked, water's binding among O on Ru and CO's barrier to burning among O on Rh (with 0.44 of a layer, against the measured 0.5), and the mean absolute error was 0.18 eV (20% of the mean size) in rev-vdW-DF2, 0.33 (37%) in r²SCAN+rVV10, 0.18 (21%) in optB88-vdW and 0.27 (30%) in RPBE. These are too few for a pass.", "A lower arrangement may exist. A fragment that is no step's reactant has seldom had such a start.", "Of 161 random states and tops on covered faces, a search twice as long from another seed found one lower by over 0.1 eV for 29 (18%), by 1.12 eV at most, and only a higher one for 25. It found one for 1 of the 2 that had none.", "In 14 random cases with no spin in the narrower cells, VASP's r²SCAN+rVV10 gave the saddles' heights over their two ends within 0.008 eV of this program's on average (1.0% of their mean size), and 0.04 eV at worst."], "search": "The learned potential PET-MAD relaxed 56 starts, and then 64 changes to the lowest. The starts brought the free molecule down onto the layer or into a hole in it, or took its poses from the clean face, so a lower form may lie behind a barrier. One more had DFT's state on the clean face, held while the spectators settled. Some were set aside, as it broke up (1 start). Another learned potential relaxed the lowest again. DFT relaxed 5 of the proposed structures.", "reaction": "RhCp(CO)2(g) → RhCp(CO)2*", "its_energy_eV": {"covered": {"rev-vdW-DF2": -3.48, "r²SCAN+rVV10": -4.11, "optB88-vdW": -3.41, "RPBE": -0.18, "range": "3.93 eV, 141% of their mean size (0.70 eV without RPBE)", "signs": "agree"}, "clean": {"rev-vdW-DF2": -4.8, "r²SCAN+rVV10": -5.38, "optB88-vdW": -4.64, "RPBE": -2.58}}, "rise_from_the_clean_face_eV": {"rev-vdW-DF2": 1.32, "r²SCAN+rVV10": 1.27, "optB88-vdW": 1.23, "RPBE": 2.4, "range": "1.17 eV, 75% of their mean size (0.09 eV without RPBE)", "signs": "agree"}, "entrance": "PET-MAD pressed the molecule through the layer onto the slab and lifted it off in several ways, and DFT relaxed only the highest point of the lowest one or two, with the height of its centre held and springs that keep its bonds from stretching far, which can raise it. A point whose layer then moved by over 0.8 Å is passed over, so the easiest way in may be lower. It lay 5.3 Å from the slab, and at -0.58 eV against the free molecule in rev-vdW-DF2. So no clear barrier over the gas was seen, but the potential may hide one further in. The layer moved by up to 0.4 Å in that relaxation, so a point further in may lie higher.", "in_rev-vdW-DF2": {"bonded": "Rh to 5 Rh; C to 1 Rh (×4); C to 2 Rh", "bonded_on_the_clean_face": "Rh to 5 Rh; C to 1 Rh (×7)", "bonds_to_the_slab_Å": {"Rh1–Rh(s)": [2.63, 2.65, 2.65, 2.69, 2.73], "C6–Rh(s)": [2.21], "C8–Rh(s)": [2.2], "C10–Rh(s)": [2.22], "C12–Rh(s)": [2.06, 2.07], "C14–Rh(s)": [2.08]}, "own_bonds_Å": {"Rh1–C2": 2.25, "Rh1–C4": 2.23, "C2–C4": 1.43, "C4–C6": 1.47, "C6–C8": 1.43, "C2–C10": 1.47, "C8–C10": 1.47, "Rh1–C12": 2.05, "C12–O13": 1.21, "Rh1–C14": 2.0, "C14–O15": 1.17}, "bader_charge_e": -0.18, "bader_charges_e": {"Rh1": 0.3, "C2": -0.07, "C4": -0.08, "C6": -0.08, "C8": -0.08, "C10": -0.1, "C12": 0.7, "O13": -1.08, "C14": 0.85, "O15": -1.07}, "work_function_eV": {"the_layer_alone": 6.81, "with_it": 6.27}, "wavenumbers_cm-1": "68 99 110 121 130 135 164 182 198 209 303 322 333 344 359 371 392 402 414 573 582 740 771 798 811 822 893 906 939 956 1003 1027 1050 1226 1263 1306 1344 1378 1585 1840 3039 3106 3112 3120 3127", "to_the_nearest_spectators_Å": ["H7–O(l) 2.51", "H9–O(l) 2.59", "H7–O(l) 2.74"], "structure_Å": "Rh1 0.00 0.00 0.68; C2 -0.98 -0.72 2.57; H3 -0.25 -1.34 3.08; C4 -0.99 0.71 2.55; H5 -0.29 1.35 3.08; C6 -2.33 1.13 2.13; H7 -2.74 2.11 2.39; C8 -3.12 -0.04 1.87; H9 -4.20 -0.07 1.91; C10 -2.27 -1.22 2.07; H11 -2.69 -2.17 2.42; C12 0.24 -2.02 0.43; O13 0.94 -2.73 1.13; C14 1.83 0.46 1.33; O15 2.39 0.66 2.34; Rh(s) -0.21 1.18 -1.65; Rh(s) 0.36 -1.51 -1.56; Rh(s) 2.24 0.32 -0.70; Rh(s) -2.42 0.78 -0.05; Rh(s) -1.78 -1.90 0.01; O(l) -2.61 4.61 2.56; O(l) -5.39 -2.32 1.42; O(l) -5.35 2.74 1.89"}, "doubts": ["Some of these results are doubtful; see the notes after them."], "notes_on_the_results": {"doubts": ["RhCp(CO)2* on the clean face is 0.55 eV higher in rev-vdW-DF2 in the lowest pose found with no bond past the usual limit.", "On PET-MAD 20 of 112 starts of RhCp(CO)2* on the clean face broke up, so it may split as it lands. Its state is only the lowest that stayed whole."]}, "run_times": ["a search for a fragment's layers with the learned potential PET-MAD (192 atoms): 8,826 s on 16 vCPUs (AMD EPYC).", "anneals by molecular dynamics, and relaxations with a learned potential, and not DFT (146 atoms): 90 s on one shared H100.", "relaxations with a learned potential, and not DFT, 2 runs (146 to 161 atoms): 2 s each on one shared H100.", "rev-vdW-DF2 relaxation of a slab in our DFT code, 9 runs (146 to 161 atoms): 472 to 1,882 s each on 16 vCPUs (AMD EPYC, Intel Xeon).", "rev-vdW-DF2 single point on a slab in our DFT code, with a search for lower electronic states, 7 runs (146 to 161 atoms): 87 to 1,681 s each on 16 vCPUs (AMD EPYC, Intel Xeon).", "a search for a fragment's poses with the learned potential PET-MAD (135 atoms): 2,460 s on 16 vCPUs (AMD EPYC).", "a search for a fragment's poses among spectators with the learned potential PET-MAD (161 atoms): 2,003 s on 16 vCPUs (AMD EPYC).", "a search for spectators' places around a held fragment with the learned potential PET-MAD (161 atoms): 244 s on 16 vCPUs (AMD EPYC).", "r²SCAN+rVV10 single point on a slab in our DFT code, with a search for lower electronic states, 4 runs (146 to 161 atoms): 263 to 1,237 s each on 16 vCPUs (AMD EPYC, Intel Xeon).", "optB88-vdW single point on a slab in our DFT code, with a search for lower electronic states, 4 runs (146 to 161 atoms): 110 to 268 s each on 16 vCPUs (AMD EPYC, Intel Xeon).", "RPBE single point on a slab in our DFT code, with a search for lower electronic states, 4 runs (146 to 161 atoms): 132 to 270 s each on 16 vCPUs (AMD EPYC, Intel Xeon).", "rev-vdW-DF2 force constants of an adsorbate by finite differences in our DFT code, 3 runs (161 atoms): 1,766 to 5,137 s each on 16 vCPUs (AMD EPYC, Intel Xeon).", "rev-vdW-DF2 relaxation with a molecule's height held in our DFT code, with the learned potential PET-MAD choosing the steps, 2 runs (161 atoms): 806 to 1,542 s each on 16 vCPUs (AMD EPYC, Intel Xeon)."]}